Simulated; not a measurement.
{"formula": "V4InC2P", "space_group": "P-6m2", "property": "plasma frequency and Fermi velocity", "method": {"name": "r²SCAN", "program": "The DFT code and BoltzTraP2 26.3.1", "known_error": "In our tests on 28 metals, its plasma frequencies missed the measured ones by 13% in the median and were mostly too high, most of all in the magnets Fe and FeSn, at 1.7 and 2.6 times the measured."}, "notes": ["BoltzTraP2 interpolated the bands from 208 irreducible k-points. The sums over the Fermi surface are at 300 K, without spin–orbit coupling. The plasma frequency is Drude's, unscreened. All electrons are taken to have one mean free path λ, which isn't calculated. Correlations that make electrons heavier are left out."], "structure": {"cell": {"a": 3.03, "c": 12.197}, "sites": [["V", "2g", 0, 0, 0.3665], ["V", "2h", "1/3", "2/3", 0.1912], ["In", "1a", 0, 0, 0], ["C", "2i", "2/3", "1/3", 0.273], ["P", "1d", "1/3", "2/3", 0.5]], "relaxed_in": "r²SCAN", "starting_structure": "a calculated one from the Open Quantum Materials Database"}, "values": {"plasma_frequency_eV": 3.1, "rms_fermi_velocity_1e5_m_per_s": 2.84, "resistivity_times_mean_free_path_1e-16_ohm_m2": 16.0, "lowest_plasma_frequency_eV": 2.38, "highest_plasma_frequency_eV": 3.4, "resistivity_times_mean_free_path_along_best_axis_1e-16_ohm_m2": 13.4, "resistivity_times_mean_free_path_along_worst_axis_1e-16_ohm_m2": 26.3}, "ground_state": {"method": "r²SCAN", "program": "dft", "energy_above_hull_meV_per_atom": 40, "magnetic_order": "none"}, "notes_on_the_results": {"notes": ["The plasma frequency is 3.40 eV in the ab plane and 2.38 along c, with a root mean square of 3.10. On their own k-mesh, these sums have 0.55 states per eV and atom at the Fermi level.", "The resistivity times λ is 13.4 × 10⁻¹⁶ Ω m² in the ab plane and 26.3 along c, with a harmonic mean of 16.0."]}, "run_times": {"this_property": ["r²SCAN single point with band energies, 2 runs (8 atoms, 676 k-points): 19 s (bands at 81 k-points) and 21 s (bands at 208 k-points) on 4 vCPUs (AMD EPYC).", "r²SCAN single point with band energies (8 atoms, 676 k-points, bands at 320 k-points): 17 s on 16 vCPUs (AMD EPYC).", "BoltzTraP2, band interpolation and Boltzmann transport, 2 runs (8 atoms, 6 bands): 4 s (81 irreducible k-points) and 5 s (208 irreducible k-points) on 4 vCPUs (Intel Xeon).", "Together these used 7.8 vCPU-minutes."]}}